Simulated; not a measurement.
{"formula": "BaCuMnS3", "space_group": "Cmcm", "property": "plasma frequency and Fermi velocity", "method": {"name": "r²SCAN", "program": "The DFT code and BoltzTraP2 26.3.1", "known_error": "In our tests on 28 metals, its plasma frequencies missed the measured ones by 13% in the median and were mostly too high, most of all in the magnets Fe and FeSn, at 1.7 and 2.6 times the measured."}, "notes": ["BoltzTraP2 interpolated the bands from 396 irreducible k-points. The sums over the Fermi surface are at 300 K, without spin–orbit coupling. The plasma frequency is Drude's, unscreened. All electrons are taken to have one mean free path λ, which isn't calculated. Correlations that make electrons heavier are left out.", "These are the figures of the magnetic order that is given, and can change much with that order.", "The remaining notes are on the crystal's structure and ground state.", "Without a U, r²SCAN can turn an insulating sulfide or selenide with moments into a metal, as r²SCAN did GaV₄S₈ in our tests, though most such metals had no gap in HSE06 either.", "r²SCAN can give a metal moments that are too large, or that the real one lacks, and can choose the wrong order."], "structure": {"cell": {"a": 3.878, "b": 13.329, "c": 9.568}, "sites": [["Ba", "4c", 0, 0.2534, 0.25], ["Cu", "4c", 0, 0.535, 0.25], ["Mn", "4a", 0, 0, 0], ["S", "4c", 0, 0.9433, 0.25], ["S", "8f", 0, 0.3749, 0.5473]], "relaxed_in": "r²SCAN", "starting_structure": "a calculated one from the Open Quantum Materials Database"}, "values": {"plasma_frequency_eV": 1.6, "rms_fermi_velocity_1e5_m_per_s": 2.1, "resistivity_times_mean_free_path_1e-16_ohm_m2": 43.3, "lowest_plasma_frequency_eV": 1.2, "highest_plasma_frequency_eV": 1.79, "resistivity_times_mean_free_path_along_best_axis_1e-16_ohm_m2": 34.6, "resistivity_times_mean_free_path_along_worst_axis_1e-16_ohm_m2": 61.9, "spin_polarisation_of_current_percent": 99}, "ground_state": {"method": "r²SCAN", "program": "dft", "energy_above_hull_meV_per_atom": 48, "magnetic_order": "ferromagnetic"}, "notes_on_the_results": {"notes": ["The plasma frequency is 1.79 eV along a, 1.76 along c and 1.20 along b, with a root mean square of 1.60.", "The resistivity times λ is 34.6 × 10⁻¹⁶ Ω m² along a, 41.4 along c and 61.9 along b, with a harmonic mean of 43.3.", "The mean plasma frequency is 1.60 eV for the majority spin and 0.10 eV for the minority spin, which add in squares. In these sums the two spins have 0.46 and 0.00 states per eV and atom. With one relaxation time, the current's spin polarisation is 99%, in favour of the majority spin."]}, "run_times": {"this_property": ["r²SCAN single point with band energies, 5 runs (12 atoms, 432 k-points, spin-polarised): from 30 s (bands at 66 k-points) to 49 s (bands at 320 k-points) on 16 vCPUs (AMD EPYC), summing to 3.3 min.", "BoltzTraP2, band interpolation and Boltzmann transport, 3 runs (12 atoms, 12 bands): from 2 s (66 irreducible k-points) to 4 s (396 irreducible k-points) on 4 vCPUs (AMD EPYC), summing to 9 s.", "Together these used 54 vCPU-minutes."]}}